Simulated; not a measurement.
{"stack_from_the_bottom_up": "Cu(111) | Al3Nb(112)", "subject": "The electrical resistance and the adhesion of a clean, sharp join of two conductors, as at the floor of a via in a chip's wiring.", "series": ["Sharp joins with Cu(111) (what changes is the other conductor, and with it the match of the lattices)", "Sharp joins with Al3Nb(112) (what changes is the other conductor, and with it the match of the lattices)"], "method": {"structure": "Plane-wave PAW r²SCAN in our DFT code, at 0 K, with a smooth cutoff centred on 450 eV and no spin–orbit coupling. The slab has 135 atoms and 83 Å², with vacuum beyond it and a dipole correction. Its crystals share one plane lattice, at which each bulk was relaxed along the normal. Each lead's outer planes keep that bulk's spacing, and the upper ones move as one block. The rest was relaxed with 10 k-points in the plane and 0.2 eV of Gaussian smearing, without spin.", "search": "The learned potentials PET-MAD-XS and PET-MAD proposed forms, in 360 relaxations and short anneals. Those varied each crystal's translation and twin, and the number of each lead's atoms at its face (by whole formula units), which come from or go to its bulk. 2 of 2 independent searches ended within 0.01 J/m² of PET-MAD's lowest. r²SCAN relaxed 6 forms, and the lowest that kept both leads' crystals whole is given, whose start PET-MAD had put 0.01 J/m² over its own. The faces, their terminations and orientation, and the repeat were chosen, and not searched. The interfaces were kept sharp, so mixing and reaction weren't tried.", "resistance": "Landauer transmission at zero bias between two semi-infinite perfect crystals, from plane-wave PAW DFT in our DFT code, in r²SCAN, PBEsol and LAK (the meta-GGA of Lebeda, Aschebrock and Kümmel), all on one structure. The junction's potential comes from a slab of 270 atoms, with about 15 Å or more of each crystal, k-points that span 57 Å or more, Fermi–Dirac occupations at 300 K and no search for lower electronic states. Each crystal's potential comes from a bulk run of its own. The plane waves fade out smoothly around 450 eV in r²SCAN, 360 eV in PBEsol and 570 eV in LAK. The conductance per area, G, is averaged over the electrons' energies at 300 K, with the atoms at rest, and is summed over 72 inequivalent k-points in r²SCAN, on a fixed mesh of 14×10. With G₁ and G₂ the perfect crystals' ballistic conductances, the specific resistance is 1/G − (1/G₁ + 1/G₂)/2, a formula that takes the arriving electrons' directions to be randomised. 1 fΩ m² is 10⁻¹⁵ Ω m².", "adhesion": "The work of adhesion parts two materials. A bare lead is left with a perfect, pure face, for which any atoms come from or go to its bulk. Each half keeps the stack's plane lattice, and was shaken and relaxed by r²SCAN, with no search for reconstructions. The energies are single points with 22 k-points and 0.15 eV of smearing, extrapolated to none, each with a search for lower electronic states, which tries other magnetic orders in r²SCAN only. PBEsol and RPBE use r²SCAN's structures, scaled evenly to their own mean volume of the two leads."}, "checks_and_errors": {"resistance": "This method missed its lab check. On sharp joins of 27 pairs of elemental metals, the main method differed from the resistances measured in cold, mostly sputtered multilayers by a factor of 1.8 on average, with 16 too high, and several off by over threefold. A magnet counted by a quarter of the sum of its two spins' resistances. Without the 4 pairs that mix most in those samples the mean factor was 1.6. Where two pairs' measurements differ by over 75%, it ordered them rightly 83% of the time. Through a layer of h-BN it was many orders of magnitude under the one measurement, whose transferred sheet may not have been in clean contact. We found no usable measurement for a conducting liner, a residue or a compound's join. As a second code, SIESTA with TBtrans repeated 88 of our smaller junctions in PBEsol, on the same structures and by the same formula. Of those, 53 had a liner or residue, and 81 were drawn at random. It gave no result on 2 more. It hadn't finished 2 more. Our DFT code's whole resistance differed from SIESTA's by a median 1.9%, and by at most 17%.", "adhesion": "Works of adhesion missed our lab check, on 12 similar pairs, nearly all with Cu. Clean cells at 0 K differed from the measurements, most of which were made hot, by 99% of their size on average (10 too high).", "our_tests_of_these_stacks": "In 12 stacks, longer leads with refined k-points moved the resistance by under 4%, but by 9% through graphene. In eight, denser k-points moved the work by under 1%. Relaxing 4 Å more of each lead moved the work by up to 3%, and the resistance by up to 4% in six joins and by 5, 9 and 21% through three crystalline films. In 12 joins drawn at random, a search of twice the effort from another seed found a form over 0.01 J/m² lower once, by 0.02 J/m². Another orientation can change both values far more. ", "limits": "A real join is often rough, mixed or contaminated. A small repeat has no widely spaced misfit dislocations, and fixes the crystals' orientation and strain."}, "layers_in_r²SCAN": {"lower Cu": {"crystal": "fcc", "surface_cells": 15, "principal_strains_in_the_plane_percent": [1.8, -2.0], "strain_along_the_normal_percent": 0.1}, "upper Al3Nb": {"crystal": "D022", "surface_cells": 3, "principal_strains_in_the_plane_percent": [2.1, -1.8], "strain_along_the_normal_percent": -0.2, "least_angle_between_its_closest_rows_and_those_of_the_crystal_below_deg": 11}, "atoms_added_to_the_lower_and_the_upper_lead's_perfect_face": [0, 0]}, "resistance": {"by_method": {"r²SCAN": {"specific_resistance_fOhm_m2": 7.1, "conductance_per_fOhm_m2": 0.07942, "perfect_crystal's_ballistic_conductance_per_fOhm_m2": {"lower Cu": 1.12, "upper Al3Nb": 0.0992}, "percent_of_channels_reflected": {"lower Cu": 92.9, "upper Al3Nb": 20.0}, "percent_that_must_reflect_for_want_of_a_channel_at_the_same_wavevector_of_this_cell": {"lower Cu": 91.0, "upper Al3Nb": 0.0}, "change_in_the_resistance_on_every_other_k_point_percent": 3.8}, "PBEsol": {"specific_resistance_fOhm_m2": 6.46, "conductance_per_fOhm_m2": 0.08687, "perfect_crystal's_ballistic_conductance_per_fOhm_m2": {"lower Cu": 1.12, "upper Al3Nb": 0.109}, "percent_of_channels_reflected": {"lower Cu": 92.2, "upper Al3Nb": 20.1}, "percent_that_must_reflect_for_want_of_a_channel_at_the_same_wavevector_of_this_cell": {"lower Cu": 90.0, "upper Al3Nb": 1.0}, "change_in_the_resistance_on_every_other_k_point_percent": 2.2}, "LAK": {"specific_resistance_fOhm_m2": 7.67, "conductance_per_fOhm_m2": 0.07466, "perfect_crystal's_ballistic_conductance_per_fOhm_m2": {"lower Cu": 1.12, "upper Al3Nb": 0.0948}, "percent_of_channels_reflected": {"lower Cu": 93.3, "upper Al3Nb": 21.2}, "percent_that_must_reflect_for_want_of_a_channel_at_the_same_wavevector_of_this_cell": {"lower Cu": 92.0, "upper Al3Nb": 3.0}, "change_in_the_resistance_on_every_other_k_point_percent": -0.9}}, "range_across_methods_as_percent_of_their_mean": 17.0, "what_it_adds_to_a_via_of_10_by_10_nm_in_r²SCAN_ohm": 71.0, "specific_resistance_if_the_join_scattered_every_electron_at_random_from_r²SCAN's_leads_fOhm_m2": 5.49}, "adhesion": {"lower Cu | upper Al3Nb": {"work_of_adhesion_J_m2": {"r²SCAN": 2.85, "PBEsol": 3.02, "RPBE": 2.24}, "work_functions_of_the_parted_faces_in_r²SCAN_eV": {"lower half": 4.85, "upper half": 4.31}}}, "the_last_work_in_two_codes_by_r²SCAN_on_the_relaxation's_k_points_J_m2": {"VASP": 2.85, "our DFT code": 2.85}, "bonds_and_charges_in_r²SCAN": {"lower Cu | upper Al3Nb": {"spacing_of_the_two_first_layers_A": 2.2, "their_ranges_of_heights_A": [0.39, 0.26], "pairs_of_the_two_materials": {"Cu-Al": {"shortest_A": 2.37, "within_3.04_A": {"per_nm2": 33.8, "mean_A": 2.66}}, "Cu-Nb": {"shortest_A": 2.5, "within_3.32_A": {"per_nm2": 10.9, "mean_A": 2.81}}}, "atoms_at_the_interface": {"lower Cu": {"Cu": {"atoms": 15}}, "upper Al3Nb": {"Al": {"atoms": 9}, "Nb": {"atoms": 3}}}}, "the leads' deeper relaxed planes": {"lower Cu": {"Cu": {"atoms": 30}}, "upper Al3Nb": {"Al": {"atoms": 18}, "Nb": {"atoms": 6}}}}, "notes": ["In r²SCAN, PBEsol and LAK: a crystal has few channels. "], "structure": {"about": "The relaxed slab. Its first 30 atoms and its next 24 are perfect crystal, which the lower and the upper lead continue.", "cell_A": [[7.506, 0.0, 0.0], [-4.1223, 11.0319, 0.0], [0.0, 0.0, 33.0]], "atoms_A": [["Cu", 2.575, 3.045, 8.566], ["Cu", 1.25, 5.251, 8.566], ["Cu", -0.075, 7.458, 8.566], ["Cu", -1.4, 9.664, 8.566], ["Cu", 1.398, 0.838, 8.566], ["Cu", 0.073, 3.045, 8.566], ["Cu", -1.252, 5.251, 8.566], ["Cu", -2.577, 7.458, 8.566], ["Cu", 3.604, 9.664, 8.566], ["Cu", 6.402, 0.838, 8.566], ["Cu", 5.077, 3.045, 8.566], ["Cu", 3.752, 5.251, 8.566], ["Cu", 2.427, 7.458, 8.566], ["Cu", 1.102, 9.664, 8.566], ["Cu", 3.9, 0.838, 8.566], ["Cu", 1.342, 3.806, 6.5], ["Cu", 0.017, 6.012, 6.5], ["Cu", -1.307, 8.219, 6.5], ["Cu", -2.632, 10.425, 6.5], ["Cu", 0.165, 1.6, 6.5], ["Cu", -1.16, 3.806, 6.5], ["Cu", 5.021, 6.012, 6.5], ["Cu", 3.697, 8.219, 6.5], ["Cu", 2.372, 10.425, 6.5], ["Cu", 5.169, 1.6, 6.5], ["Cu", 3.844, 3.806, 6.5], ["Cu", 2.519, 6.012, 6.5], ["Cu", 1.195, 8.219, 6.5], ["Cu", -0.13, 10.425, 6.5], ["Cu", 2.667, 1.6, 6.5], ["Al", 2.867, 6.449, 23.857], ["Al", -0.763, 2.771, 23.857], ["Al", -1.009, 10.126, 23.857], ["Al", 0.087, 5.53, 23.856], ["Al", 3.963, 1.852, 23.856], ["Al", 3.717, 9.207, 23.856], ["Al", 2.017, 3.69, 23.858], ["Al", 5.893, 0.013, 23.858], ["Al", -1.859, 7.367, 23.858], ["Nb", 0.929, 8.287, 23.857], ["Nb", 4.805, 4.61, 23.857], ["Nb", 1.175, 0.933, 23.857], ["Al", 3.764, 3.567, 26.145], ["Al", -3.988, 10.922, 26.145], ["Al", -0.112, 7.244, 26.145], ["Al", 0.985, 2.648, 26.144], ["Al", 0.738, 10.003, 26.144], ["Al", 4.615, 6.325, 26.144], ["Al", 2.914, 0.809, 26.146], ["Al", 2.668, 8.163, 26.146], ["Al", -0.962, 4.486, 26.146], ["Nb", 1.826, 5.406, 26.145], ["Nb", 5.702, 1.728, 26.145], ["Nb", -2.05, 9.083, 26.145], ["Cu", 6.407, 0.693, 14.799], ["Cu", 4.999, 2.829, 14.711], ["Cu", 3.533, 5.245, 14.729], ["Cu", 2.169, 7.379, 14.815], ["Cu", 0.934, 9.439, 14.814], ["Cu", 3.952, 0.609, 14.779], ["Cu", 2.584, 3.013, 14.824], ["Cu", 1.016, 5.154, 14.815], ["Cu", -0.43, 7.266, 14.783], ["Cu", -1.507, 9.558, 14.49], ["Cu", 1.502, 0.821, 14.832], ["Cu", 0.016, 2.932, 14.817], ["Cu", -1.564, 5.07, 14.885], ["Cu", 4.647, 7.475, 14.808], ["Cu", 3.55, 9.675, 14.786], ["Cu", 5.093, 1.483, 12.664], ["Cu", 3.767, 3.735, 12.682], ["Cu", 2.362, 5.945, 12.698], ["Cu", 1.012, 8.116, 12.682], ["Cu", -0.236, 10.343, 12.609], ["Cu", 2.604, 1.535, 12.719], ["Cu", 1.254, 3.713, 12.718], ["Cu", -0.136, 5.897, 12.709], ["Cu", -1.477, 8.101, 12.601], ["Cu", -2.788, 10.388, 12.633], ["Cu", 0.085, 1.511, 12.728], ["Cu", -1.249, 3.714, 12.727], ["Cu", 4.891, 5.94, 12.727], ["Cu", 3.52, 8.154, 12.703], ["Cu", 2.224, 10.318, 12.724], ["Cu", 3.827, 2.281, 10.624], ["Cu", 2.501, 4.485, 10.634], ["Cu", 1.158, 6.682, 10.628], ["Cu", -0.176, 8.892, 10.597], ["Cu", 2.632, 0.085, 10.609], ["Cu", 1.33, 2.275, 10.636], ["Cu", 0.001, 4.475, 10.635], ["Cu", -1.338, 6.667, 10.604], ["Cu", -2.686, 8.905, 10.61], ["Cu", 0.112, 0.08, 10.622], ["Cu", 6.335, 2.283, 10.638], ["Cu", 5.009, 4.487, 10.632], ["Cu", 3.662, 6.69, 10.64], ["Cu", 2.323, 8.896, 10.624], ["Cu", 5.144, 0.068, 10.6], ["Al", 4.275, 4.038, 16.814], ["Al", 0.522, 0.27, 16.912], ["Al", 0.543, 7.833, 16.937], ["Al", 1.418, 3.117, 16.995], ["Al", 1.219, 10.571, 16.956], ["Al", -2.286, 6.746, 17.005], ["Al", 3.36, 1.325, 16.984], ["Al", 3.238, 8.539, 16.953], ["Al", -0.356, 4.967, 17.008], ["Nb", 2.328, 5.833, 17.074], ["Nb", 6.167, 2.187, 17.06], ["Nb", -1.575, 9.515, 16.993], ["Al", 5.15, 1.154, 19.284], ["Al", -2.571, 8.504, 19.268], ["Al", 1.299, 4.829, 19.304], ["Al", 2.377, 0.233, 19.242], ["Al", 2.158, 7.593, 19.28], ["Al", 6.022, 3.92, 19.26], ["Al", 0.201, 9.438, 19.257], ["Al", 4.087, 5.753, 19.262], ["Al", 0.431, 2.062, 19.27], ["Nb", 3.233, 3.006, 19.243], ["Nb", 2.977, 10.339, 19.264], ["Nb", -0.614, 6.683, 19.261], ["Al", 1.952, 9.312, 21.56], ["Al", -1.675, 5.635, 21.555], ["Al", 2.197, 1.957, 21.549], ["Al", -0.823, 8.401, 21.559], ["Al", 3.056, 4.724, 21.564], ["Al", 6.923, 1.043, 21.565], ["Al", 1.113, 6.557, 21.57], ["Al", 4.987, 2.881, 21.562], ["Al", -2.765, 10.234, 21.557], ["Nb", 4.136, 0.122, 21.559], ["Nb", 3.9, 7.479, 21.563], ["Nb", 0.264, 3.797, 21.567]]}, "run_times": ["r²SCAN relaxation of a bulk crystal, in our DFT code (1 atoms): 5 s on 8 vCPUs (AMD EPYC).", "r²SCAN relaxation of a bulk crystal, in our DFT code (4 atoms): 16 s on 16 vCPUs (AMD EPYC).", "r²SCAN relaxation of the bulk crystals on their common plane lattice, in our DFT code (4 atoms): 71 s on 16 vCPUs (AMD EPYC).", "search for the stack's forms with the learned potentials PET-MAD-XS and PET-MAD, 2 runs (135 atoms): 553 to 679 s each on 16 vCPUs (AMD EPYC, Intel Xeon).", "r²SCAN relaxation of the stack, in our DFT code, 6 runs (133 to 135 atoms): 187 to 1,679 s each on 16 vCPUs (AMD EPYC, Intel Xeon).", "r²SCAN single point of a strained bulk crystal, in our DFT code (1 atoms): 53 s on 16 vCPUs (AMD EPYC).", "r²SCAN single point, in our DFT code (135 atoms): 64 s on one H100.", "r²SCAN relaxation of one of the parted halves, in our DFT code, 2 runs (60 to 75 atoms): 32 to 79 s each on 16 vCPUs (AMD EPYC).", "r²SCAN single point, in our DFT code, 2 runs (60 to 75 atoms): 389 to 825 s each on 16 vCPUs (AMD EPYC).", "PBEsol relaxation of a bulk crystal, in our DFT code (1 atoms): 5 s on 8 vCPUs (AMD EPYC).", "PBEsol relaxation of a bulk crystal, in our DFT code (4 atoms): 69 s on 16 vCPUs (Intel Xeon).", "PBEsol single point, in our DFT code, 2 runs (60 to 75 atoms): 144 to 364 s each on 16 vCPUs (AMD EPYC).", "RPBE relaxation of a bulk crystal, in our DFT code (1 atoms): 5 s on 8 vCPUs (AMD EPYC).", "RPBE relaxation of a bulk crystal, in our DFT code (4 atoms): 21 s on 16 vCPUs (AMD EPYC).", "RPBE single point, in our DFT code, 2 runs (60 to 75 atoms): 369 to 1,002 s each on 16 vCPUs (Intel Xeon).", "PBEsol single point, in our DFT code (135 atoms): 41 s on one H100.", "RPBE single point, in our DFT code (135 atoms): 34 s on one H100.", "r²SCAN transmission in our DFT code (270 atoms): 160 s on one H100.", "PBEsol transmission in our DFT code (270 atoms): 139 s on one H100.", "LAK transmission in our DFT code (270 atoms): 231 s on one H100."]}